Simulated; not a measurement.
{"step": "SiI3OC(CH3)(CHC(CH3)(O))* → acac* + SiI3*", "abbreviations": {"acac": "acetylacetonate, C5H7O2"}, "face": "NiSi₂(111)", "about": "Part of a network of reactions for the thermal atomic layer deposition of NiSi2 on itself. The slab was cut from the crystal at rev-vdW-DF2's lattice (a = 5.437 Å), and is 10.9 Å thick, with its lowest 50% of atoms held and Si outermost. In rev-vdW-DF2 it had the lowest surface energy of 18 endings of 9 low-index faces that aren't polar, each in its smallest cell, at chemical potentials midway between those of the film's equilibria with its two neighbouring solids. In rev-vdW-DF2's tests of this slab with Cl, CO and an adatom, a finer k-mesh than the energies' moved an energy of adsorption by up to 0.02 eV (2.5%), a wider cell (where the site was the same) by 0.009 eV (1.1%), and more held layers by 0.01 eV (1.2%), where the percentages are of those energies' mean size.", "method": "Plane-wave PAW DFT in our DFT code. rev-vdW-DF2 made the structures and vibrations, from starts that learned potentials proposed, and r²SCAN+rVV10, optB88-vdW and RPBE are single points on those structures. optB88-vdW is close kin to rev-vdW-DF2, so their agreement shows little, and RPBE has no dispersion, so it binds large fragments too weakly. A star marks what is adsorbed. Each fragment is alone in its cell on a clean face, where a film that grows is crowded and rough. Energies are electronic, with no zero-point energy unless they say so. The slab is Ni48Si96, with its lowest 72 atoms held, in a cell of 1.54 nm² by 30 Å, with a dipole correction. Its k-mesh is 2×2 shifted for structures and 2×2 shifted for energies, which are extrapolated from a Gaussian smearing of 0.2 eV. Each energy had a search for lower electronic states. rev-vdW-DF2's also tested for a magnet, and the other methods have spin only where it found one. Wavenumbers are with the slab held still, so by the reduced mass the stretch of a bond to one of its atoms is too low, by up to about half where that atom is much the lighter. Reactants and products are each at their lowest found, and apart, from runs that aren't among those timed here. For a metal complex that any cycle doses, a whole silane, H2, O2, O3 and N2O, that is only among the forms in which it lands from the gas. Free molecules and solids were relaxed in rev-vdW-DF2 too, in cells and meshes of their own, and each method has one cutoff for them and the slab. Atoms count as bonded within 1.22 times the sum of their covalent radii plus 0.1 Å, and hollows of different stacking aren't told apart.", "search": "The learned potential PET-MAD began 36 scans and 80 guesses with the bonds half made, and refined the lowest. Another learned potential climbed from 32 copies of the lowest tops. DFT tried 2 of the lowest paths, and a lower one may exist. Moves between sites and conformers are taken to be faster than the step. One calculator jumped between all these structures, which is the likely cause of any warning on its trajectory's energy.", "known_errors": ["Against 15 barriers of small molecules on Ru, Rh, Ir and NiAl, derived from measurements (three are those of functionals that match molecular beams, one of them RPBE), the mean absolute error was 0.41 eV (46% of the mean size) in rev-vdW-DF2, 0.50 (55%) in r²SCAN+rVV10, 0.35 (39%) in optB88-vdW and 0.16 (18%) in RPBE. On average rev-vdW-DF2 put the 7 from the gas 0.56 eV (77%) too low, the 5 splittings on the surface 0.29 eV (31%) too low and the 3 recombinations 0.28 eV (22%) too high. In rev-vdW-DF2, 29 differences between them of over 0.2 eV (0.87 on average) were 58% off, and 86% had the right sign. So rev-vdW-DF2 missed our pass mark (0.2 eV and 25%, with differences under 50% off and 85% right in sign). RPBE met it. Trends between faces are barely tested. No measured case had a halogen, a precursor or a large ligand, or was on Mo or a silicide.", "A random 162 steps were searched again on PET-MAD alone, about three times as hard and from another seed. In rev-vdW-DF2 its top was over 0.1 eV lower (about 14% of a typical barrier) in 24, and that much higher in 11. Only 10 of the lower ones were converged saddles that lead to the products, and those were at most 0.5 eV lower.", "As a test of the program alone, VASP made r²SCAN+rVV10 single points on the same structures for 1099 steps of smaller fragments without spin. Its barriers differed from our DFT code's by a mean 0.004 eV (0.6% of their mean size), and by at most 0.03."], "outcome": "On the lowest proposed path DFT couldn't converge this step's saddle, so the barrier is only an estimate, which may be too high or too low. The top is no stationary point: DFT relaxed it with its reacting coordinates held where PET-MAD's path was highest, and with springs on any other bond within the adsorbate that was about to part. Its distances from the slab were held too, as a first relaxation slid away from that point or was otherwise unsound. ", "reaction_energy_eV": {"rev-vdW-DF2": -0.32, "r²SCAN+rVV10": -0.28, "optB88-vdW": -0.28, "RPBE": -0.44, "range": "0.16 eV, 48% of their mean size (0.04 eV without RPBE)", "signs": "agree"}, "in_rev-vdW-DF2": {"apart": {"SiI3OC(CH3)(CHC(CH3)(O))*": "O to 1 Si; C to 1 Si", "acac*": "O to 1 Si (×2)", "SiI3*": "Si to 1 Si"}, "at_the_top": {"bonds_to_the_slab_Å": {"O6–Si(s)": [1.68], "C9–Si(s)": [1.93], "O14–Si(s)": [1.78], "Si15–Si(s)": [2.41], "I18–Si(s)": [2.67]}, "own_bonds_Å": {"C1–C5": 1.49, "C5–O6": 1.38, "C5–C7": 1.35, "C7–C9": 1.47, "C9–C10": 1.5, "C9–O14": 1.5, "O14–Si15": 2.2, "Si15–I16": 2.53, "Si15–I17": 2.5, "Si15–I18": 3.0}, "bader_charge_e": -2.14, "bader_charges_e": {"C1": 0.03, "C5": 0.49, "O6": -1.35, "C7": -0.03, "C9": -0.1, "C10": 0.03, "O14": -1.25, "Si15": 1.0, "I16": -0.34, "I17": -0.42, "I18": -0.34}, "work_function_eV": {"clean": 4.74, "with_it": 4.7}, "largest_move_of_a_slab_atom_Å": 0.28, "wavenumbers_cm-1": "194i 7 26 37 43 49 60 66 76 88 101 103 114 129 155 191 208 229 250 314 346 355 365 389 429 484 531 540 609 728 782 892 944 995 1012 1016 1075 1144 1193 1277 1346 1355 1409 1410 1420 1428 1611 2899 2918 2969 2982 3001 3032 3050"}}, "notes": ["SiI3OC(CH3)(CHC(CH3)(O))* is taken as it lands from the gas, with no full bond from its Si to the slab. A form with one may be much lower, and may be the one in which it lands on another face.", "Whatever has over nine atoms other than H is in a wider cell than the rest. Each energy is taken against its own cell's clean slab."], "run_times": ["a search for a fragment's poses with the learned potential PET-MAD (162 atoms): 1,941 s on 16 vCPUs (AMD EPYC).", "a search for a step's saddles with the learned potential PET-MAD (162 atoms): 8,463 s on 16 vCPUs (AMD EPYC).", "rev-vdW-DF2 search for a saddle and its ends in our DFT code, with the learned potential PET-MAD choosing the steps, 2 runs (162 atoms): 3,045 to 7,304 s each on 16 vCPUs (AMD EPYC, Intel Xeon).", "rev-vdW-DF2 relaxation of a slab in our DFT code (144 atoms): 56 s on 16 vCPUs (AMD EPYC).", "rev-vdW-DF2 single point on a slab in our DFT code, with a search for lower electronic states, 3 runs (144 to 162 atoms): 43 to 515 s each on 16 vCPUs (AMD EPYC).", "r²SCAN+rVV10 single point on a slab in our DFT code, with a search for lower electronic states, 2 runs (144 to 162 atoms): 229 to 821 s each on 16 vCPUs (AMD EPYC, Intel Xeon).", "optB88-vdW single point on a slab in our DFT code, with a search for lower electronic states, 2 runs (144 to 162 atoms): 49 to 155 s each on 16 vCPUs (AMD EPYC, Intel Xeon).", "RPBE single point on a slab in our DFT code, with a search for lower electronic states, 2 runs (144 to 162 atoms): 35 to 50 s each on 16 vCPUs (AMD EPYC).", "searches for saddles and their ends with a learned potential, and not DFT (162 atoms): 28 s on one shared H100.", "rev-vdW-DF2 relaxation of a held top in our DFT code, with the learned potential PET-MAD choosing the steps (162 atoms): 161 s on 16 vCPUs (Intel Xeon).", "rev-vdW-DF2 force constants of an adsorbate by finite differences in our DFT code, 3 runs (162 atoms): 1,008 to 4,283 s each on 16 vCPUs (AMD EPYC, Intel Xeon)."]}